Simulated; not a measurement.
{"material": "TiNi₂Ga on Ge(001)", "family": "metallic compounds on silicon and germanium", "design": {"semiconductor": "Ge", "face": "(001)", "contact": "TiNi2Ga"}, "name": "TiNi₂Ga on Ge(001)", "semiconductor": "Ge", "semiconductor_face": "(001)", "contact": "TiNi2Ga", "contact_structure": "relaxed from COD 1522461", "contact_space_group": "Fm-3m", "spin": "none, so any magnetic order is left out", "terminating_element": null, "segregated_element": null, "method": "Periodic cells of alternating semiconductor and contact, each with two interfaces and its own orientation of the contact, which takes the strain. The learned potential PET-MAD chose each cell's endings and arrangement. Our DFT code then relaxed all but the semiconductor's middle in r²SCAN (PAW, 480 eV). A barrier joins r²SCAN's Fermi level to the bulk's HSE06 band edges through the electrostatic potential in that middle, with spin–orbit coupling in the valence edge. It and the interface energy are means of the cell's two interfaces. The interface energy is against the bulk semiconductor and the strained contact, whose strain energy is the learned potential's, at the chemical potentials given, which are in the middle of any range that is left free, and against the pure element for any added atoms. That with no reservoir has each cell at the potentials that favour it least, of those that the two crystals allow. A relaxation has settled once its forces are under 0.12 eV/Å and the next step promises under 0.03 eV, or once they are under 0.35 eV/Å and two steps have gained under 0.03 eV.", "check_against_measurements": {"summary": "This method failed its comparison with measurements on such contacts. Against published barriers of 12 compound contacts on Si and Ge, half of them sputtered nitrides and most with one reading, it was 0.30 eV off (root mean square). The difference between two contacts was 0.36 eV off, which is worse than the 0.26 eV of predicting none, and had the right sign in only 7 of 18 pairs that differ by 0.2 eV or more. Three of the nitrides, including the worst miss, had an amorphous layer at the interface, which the calculation lacks, but it fails without them too. SiGe and interface energies are unchecked. So these values are this method's, and aren't known to be a real contact's.", "properties": {}}, "known_limit": "In the comparison with measurements, six of the seven contacts on Ge whose electron barriers were calculated under 0.35 eV measure 0.49 to 0.60 eV. So a low calculated electron barrier on Ge, or a high one for holes, is probably not a real contact's.", "notes": ["every interface is clean and at 0 K; the search lets the outer 3 to 4 Å of each crystal mix, which for a reactive metal can take up most or all of the contact, as that may be only 11 Å thick", "the search is short and can miss the lowest arrangement, and the barriers have no image lowering or band bending", "the k-mesh is shifted to leave out the zone's centre, so states at a band's very edge aren't sampled; a negative barrier means that the Fermi level lies in the band, and its size is rough", "VASP supplied the band edges' small steps from the k-mesh to the true extrema, and the spin–orbit shift"], "caution": "Some of these results are doubtful; see the notes after them.", "electron_barrier_eV": 0.3, "hole_barrier_eV": 0.35, "hse06_band_gap_eV": 0.65, "interface_energy_J_per_m2": 0.82, "interface_energy_with_no_reservoir_J_per_m2": 0.99, "values_are": "means over the cells", "cells_without_a_result": 0, "barrier_standard_error_eV": 0.13, "barrier_standard_error_is": "from these cells' scatter", "chemical_potentials_against_the_elements_eV": {"Ge": 0.0, "Ti": -0.75, "Ni": -0.37, "Ga": -0.75}, "cells": [{"contact_face": "(100)", "contact_strains_percent": [-2.7, -2.7], "area_angstrom2": 64.4, "formula": "Ga16Ge64Ni40Ti20", "electron_barrier_eV": 0.13, "hole_barrier_eV": 0.52, "interface_energy_J_per_m2": 0.72, "rough_electron_barriers_at_the_semiconductors_upper_and_lower_faces_from_the_field_in_its_middle_eV": [0.22, 0.04], "k_mesh": [4, 4, 1], "largest_force_eV_per_angstrom": 0.073, "relaxation_settled": true, "thickest_mixed_layer_angstrom": 0.2, "contact_atoms": 76, "contact_atoms_over_3.6_angstrom_from_the_semiconductors": 48, "structure_from_the_learned_potential": {"lattice_angstrom": [[8.027, 0.0, 0.0], [0.0, 8.027, 0.0], [-0.02, 2.003, 36.785]], "species": ["Ni", "Ni", "Ni", "Ni", "Ni", "Ni", "Ni", "Ni", "Ga", "Ga", "Ti", "Ti", "Ti", "Ti", "Ga", "Ga", "Ni", "Ni", "Ni", "Ni", "Ni", "Ni", "Ni", "Ni", "Ge", "Ge", "Ge", "Ge", "Ti", "Ti", "Ge", "Ge", "Ge", "Ge", "Ge", "Ge", "Ge", "Ge", "Ge", "Ge", "Ge", "Ge", "Ge", "Ge", "Ge", "Ge", "Ge", "Ge", "Ge", "Ge", "Ge", "Ge", "Ge", "Ge", "Ge", "Ge", "Ge", "Ge", "Ge", "Ge", "Ge", "Ge", "Ge", "Ge", "Ge", "Ge", "Ge", "Ge", "Ge", "Ge", "Ge", "Ge", "Ge", "Ge", "Ge", "Ge", "Ge", "Ge", "Ge", "Ge", "Ge", "Ge", "Ge", "Ge", "Ge", "Ge", "Ti", "Ge", "Ge", "Ge", "Ge", "Ti", "Ni", "Ni", "Ni", "Ni", "Ni", "Ni", "Ni", "Ni", "Ti", "Ti", "Ti", "Ti", "Ga", "Ga", "Ga", "Ga", "Ni", "Ni", "Ni", "Ni", "Ni", "Ni", "Ni", "Ni", "Ga", "Ga", "Ga", "Ga", "Ti", "Ti", "Ti", "Ti", "Ni", "Ni", "Ni", "Ni", "Ni", "Ni", "Ni", "Ni", "Ga", "Ga", "Ga", "Ga", "Ti", "Ti", "Ti", "Ti"], "cartesian_positions_angstrom": [[2.02, 3.993, -14.687], [6.026, 4.0, -14.677], [4.027, 2.038, -14.582], [8.026, 2.033, -14.586], [4.034, 5.968, -14.592], [8.019, 5.974, -14.596], [6.029, 8.024, -14.544], [2.012, 8.031, -14.559], [4.018, 8.015, -13.136], [8.035, 8.015, -13.132], [6.026, 5.942, -13.082], [2.011, 5.942, -13.089], [2.012, 2.067, -13.082], [6.026, 2.067, -13.078], [8.036, 4.004, -13.026], [4.02, 4.004, -13.016], [2.015, 8.016, -11.757], [6.025, 8.017, -11.752], [4.015, 6.048, -11.546], [8.03, 6.042, -11.544], [4.019, 1.962, -11.54], [8.033, 1.966, -11.538], [6.043, 4.007, -11.44], [2.016, 4.008, -11.447], [2.012, 6.057, -10.194], [6.026, 1.956, -10.19], [6.023, 6.058, -10.192], [2.014, 1.957, -10.192], [8.031, 8.019, -10.062], [4.017, 8.019, -10.06], [6.024, 4.009, -8.718], [2.012, 4.009, -8.718], [6.029, 8.03, -8.37], [2.014, 8.03, -8.37], [8.031, 4.015, -7.273], [4.018, 4.014, -7.271], [4.023, 0.002, -6.929], [8.037, 0.002, -6.929], [4.014, 5.922, -5.691], [4.014, 2.109, -5.69], [0.001, 5.922, -5.691], [0.001, 2.11, -5.69], [6.02, 2.007, -4.257], [6.02, 6.02, -4.257], [2.007, 2.007, -4.257], [2.007, 6.02, -4.257], [6.02, 4.013, -2.838], [6.02, 8.027, -2.838], [2.007, 4.013, -2.838], [2.007, 8.027, -2.838], [0.0, 0.0, -1.419], [0.0, 4.013, -1.419], [4.013, 0.0, -1.419], [4.013, 4.013, -1.419], [0.0, 2.007, 0.0], [0.0, 6.02, 0.0], [4.013, 2.007, 0.0], [4.013, 6.02, 0.0], [2.007, 6.02, 1.419], [2.007, 2.007, 1.419], [6.02, 6.02, 1.419], [6.02, 2.007, 1.419], [2.007, 8.027, 2.838], [2.007, 4.013, 2.838], [6.02, 8.027, 2.838], [6.02, 4.013, 2.838], [4.013, 4.013, 4.257], [4.013, 0.0, 4.257], [8.027, 4.013, 4.257], [8.027, 0.0, 4.257], [4.018, 6.007, 5.685], [4.017, 2.019, 5.685], [8.014, 6.006, 5.685], [8.013, 2.019, 5.685], [2.001, 2.047, 7.091], [2.002, 5.97, 7.091], [6.014, 2.06, 7.138], [6.015, 5.959, 7.14], [2.001, 8.02, 8.418], [6.014, 8.023, 8.471], [2.0, 4.008, 8.583], [6.015, 4.008, 8.679], [8.003, 8.016, 9.877], [4.024, 8.021, 9.879], [3.954, 4.004, 10.073], [0.044, 4.005, 10.074], [1.995, 8.012, 11.469], [4.013, 1.924, 11.622], [8.001, 6.076, 11.62], [4.011, 6.077, 11.62], [7.998, 1.923, 11.623], [5.998, 3.996, 12.231], [3.311, 3.998, 12.516], [0.668, 3.998, 12.518], [6.006, 6.628, 12.669], [6.005, 1.364, 12.669], [1.99, 1.872, 13.017], [1.993, 6.122, 13.013], [0.047, 8.012, 13.199], [3.936, 8.011, 13.201], [4.134, 2.146, 14.413], [7.882, 5.853, 14.414], [4.132, 5.853, 14.414], [7.879, 2.144, 14.416], [1.99, 3.998, 14.553], [1.991, 8.009, 14.601], [6.006, 8.011, 14.67], [6.007, 4.001, 14.805], [1.998, 5.988, 15.957], [1.995, 2.007, 15.952], [3.98, 8.009, 16.0], [0.007, 8.01, 16.001], [0.04, 3.999, 16.178], [3.945, 3.999, 16.175], [6.01, 6.042, 16.188], [6.008, 1.955, 16.183], [3.956, 6.04, 17.583], [3.955, 1.954, 17.571], [8.061, 6.041, 17.583], [8.059, 1.954, 17.574], [6.005, 4.003, 17.622], [6.006, 8.01, 17.613], [1.992, 4.001, 17.607], [1.993, 8.011, 17.552], [8.027, 3.988, 19.072], [8.05, 8.025, 19.138], [3.988, 3.984, 19.071], [3.968, 8.028, 19.137], [6.009, 6.019, 19.08], [6.005, 1.984, 19.061], [1.993, 6.04, 19.163], [1.996, 1.963, 19.15], [1.994, 3.978, 20.643], [1.994, 8.035, 20.688], [6.006, 3.977, 20.619], [6.006, 8.036, 20.636], [4.014, 2.006, 20.662], [4.012, 5.994, 20.624], [7.996, 2.006, 20.658], [8.0, 5.995, 20.628]]}, "structure_relaxed_in_r2scan": {"lattice_angstrom": [[8.027, 0.0, 0.0], [0.0, 8.027, 0.0], [-0.018, 1.998, 36.801]], "species": ["Ni", "Ni", "Ni", "Ni", "Ni", "Ni", "Ni", "Ni", "Ga", "Ga", "Ti", "Ti", "Ti", "Ti", "Ga", "Ga", "Ni", "Ni", "Ni", "Ni", "Ni", "Ni", "Ni", "Ni", "Ge", "Ge", "Ge", "Ge", "Ti", "Ti", "Ge", "Ge", "Ge", "Ge", "Ge", "Ge", "Ge", "Ge", "Ge", "Ge", "Ge", "Ge", "Ge", "Ge", "Ge", "Ge", "Ge", "Ge", "Ge", "Ge", "Ge", "Ge", "Ge", "Ge", "Ge", "Ge", "Ge", "Ge", "Ge", "Ge", "Ge", "Ge", "Ge", "Ge", "Ge", "Ge", "Ge", "Ge", "Ge", "Ge", "Ge", "Ge", "Ge", "Ge", "Ge", "Ge", "Ge", "Ge", "Ge", "Ge", "Ge", "Ge", "Ge", "Ge", "Ge", "Ge", "Ti", "Ge", "Ge", "Ge", "Ge", "Ti", "Ni", "Ni", "Ni", "Ni", "Ni", "Ni", "Ni", "Ni", "Ti", "Ti", "Ti", "Ti", "Ga", "Ga", "Ga", "Ga", "Ni", "Ni", "Ni", "Ni", "Ni", "Ni", "Ni", "Ni", "Ga", "Ga", "Ga", "Ga", "Ti", "Ti", "Ti", "Ti", "Ni", "Ni", "Ni", "Ni", "Ni", "Ni", "Ni", "Ni", "Ga", "Ga", "Ga", "Ga", "Ti", "Ti", "Ti", "Ti"], "cartesian_positions_angstrom": [[2.014, 3.993, -14.664], [6.028, 3.993, -14.676], [4.036, 2.048, -14.591], [8.02, 2.048, -14.593], [4.03, 5.958, -14.586], [8.024, 5.96, -14.588], [6.026, 8.038, -14.588], [2.011, 8.034, -14.577], [4.023, 8.022, -13.145], [8.028, 8.022, -13.143], [6.027, 5.946, -13.096], [2.014, 5.946, -13.097], [2.015, 2.066, -13.091], [6.028, 2.068, -13.087], [8.036, 4.004, -12.989], [4.023, 4.003, -12.983], [2.012, 8.019, -11.79], [6.024, 8.02, -11.778], [4.018, 6.069, -11.561], [8.033, 6.065, -11.559], [4.023, 1.944, -11.552], [8.034, 1.948, -11.55], [6.04, 4.009, -11.433], [2.015, 4.01, -11.439], [2.012, 6.075, -10.188], [6.026, 1.94, -10.179], [6.024, 6.076, -10.185], [2.015, 1.942, -10.185], [8.033, 8.02, -10.066], [4.019, 8.02, -10.063], [6.024, 4.01, -8.718], [2.011, 4.008, -8.72], [6.026, 8.023, -8.356], [2.012, 8.024, -8.359], [8.031, 4.014, -7.28], [4.016, 4.014, -7.279], [4.019, -0.0, -6.916], [8.034, -0.0, -6.915], [4.014, 5.912, -5.682], [4.014, 2.115, -5.683], [0.001, 5.912, -5.682], [0.001, 2.116, -5.683], [6.02, 2.007, -4.257], [6.02, 6.02, -4.257], [2.007, 2.007, -4.257], [2.007, 6.02, -4.257], [6.02, 4.013, -2.838], [6.02, 8.027, -2.838], [2.007, 4.013, -2.838], [2.007, 8.027, -2.838], [0.0, 0.0, -1.419], [0.0, 4.013, -1.419], [4.013, 0.0, -1.419], [4.013, 4.013, -1.419], [0.0, 2.007, 0.0], [0.0, 6.02, 0.0], [4.013, 2.007, 0.0], [4.013, 6.02, 0.0], [2.007, 6.02, 1.419], [2.007, 2.007, 1.419], [6.02, 6.02, 1.419], [6.02, 2.007, 1.419], [2.007, 8.027, 2.838], [2.007, 4.013, 2.838], [6.02, 8.027, 2.838], [6.02, 4.013, 2.838], [4.013, 4.013, 4.257], [4.013, 0.0, 4.257], [8.027, 4.013, 4.257], [8.027, 0.0, 4.257], [4.017, 6.008, 5.686], [4.016, 2.017, 5.685], [8.019, 6.008, 5.686], [8.019, 2.017, 5.685], [2.003, 2.035, 7.095], [2.004, 5.98, 7.095], [6.017, 2.069, 7.13], [6.017, 5.947, 7.132], [2.002, 8.02, 8.441], [6.015, 8.021, 8.443], [2.003, 4.007, 8.569], [6.017, 4.006, 8.689], [7.975, 8.016, 9.888], [4.053, 8.017, 9.889], [3.948, 4.003, 10.073], [0.058, 4.003, 10.074], [1.999, 8.013, 11.433], [4.016, 1.916, 11.633], [8.007, 6.081, 11.63], [4.014, 6.082, 11.63], [8.005, 1.916, 11.632], [6.006, 4.002, 12.299], [3.319, 3.997, 12.473], [0.674, 3.997, 12.473], [6.011, 6.684, 12.614], [6.011, 1.315, 12.62], [1.997, 1.856, 13.045], [1.997, 6.139, 13.042], [0.055, 8.011, 13.241], [3.939, 8.011, 13.243], [4.139, 2.142, 14.405], [7.88, 5.853, 14.404], [4.141, 5.852, 14.404], [7.881, 2.141, 14.405], [1.996, 3.999, 14.518], [1.997, 8.009, 14.632], [6.01, 8.007, 14.677], [6.01, 3.998, 14.846], [1.997, 5.96, 15.954], [1.995, 2.036, 15.952], [3.993, 8.006, 16.017], [0.001, 8.007, 16.017], [0.043, 4.002, 16.192], [3.947, 4.0, 16.191], [6.011, 6.036, 16.208], [6.009, 1.956, 16.198], [3.965, 6.029, 17.591], [3.966, 1.962, 17.581], [8.055, 6.03, 17.592], [8.051, 1.963, 17.583], [6.009, 3.993, 17.652], [6.01, 8.013, 17.634], [1.996, 3.996, 17.615], [1.996, 8.013, 17.556], [8.042, 3.978, 19.09], [8.054, 8.022, 19.125], [3.975, 3.977, 19.089], [3.966, 8.021, 19.123], [6.009, 6.024, 19.118], [6.007, 1.972, 19.125], [1.997, 6.038, 19.168], [1.995, 1.965, 19.17], [1.996, 3.987, 20.662], [1.996, 8.023, 20.7], [6.009, 3.985, 20.63], [6.009, 8.023, 20.655], [4.001, 1.99, 20.665], [4.003, 6.002, 20.638], [8.016, 1.99, 20.664], [8.017, 6.002, 20.638]]}}, {"contact_face": "(110)", "contact_strains_percent": [3.2, -2.7], "area_angstrom2": 96.6, "formula": "Ga28Ge96Ni56Ti28", "electron_barrier_eV": 0.23, "hole_barrier_eV": 0.42, "interface_energy_J_per_m2": 0.78, "k_mesh": [4, 2, 1], "largest_force_eV_per_angstrom": 0.049, "relaxation_settled": true, "thickest_mixed_layer_angstrom": 0.0, "contact_atoms": 112, "contact_atoms_over_3.6_angstrom_from_the_semiconductors": 84, "structure_from_the_learned_potential": {"lattice_angstrom": [[8.027, 0.0, 0.0], [0.0, 12.04, 0.0], [0.0, -4.02, 37.39]], "species": ["Ti", "Ti", "Ti", "Ti", "Ga", "Ga", "Ga", "Ga", "Ni", "Ni", "Ni", "Ni", "Ni", "Ni", "Ni", "Ni", "Ni", "Ni", "Ni", "Ni", "Ga", "Ga", "Ga", "Ga", "Ti", "Ti", "Ti", "Ti", "Ni", "Ni", "Ni", "Ni", "Ge", "Ge", "Ge", "Ge", "Ge", "Ge", "Ge", "Ge", "Ge", "Ge", "Ge", "Ge", "Ge", "Ge", "Ge", "Ge", "Ge", "Ge", "Ge", "Ge", "Ge", "Ge", "Ge", "Ge", "Ge", "Ge", "Ge", "Ge", "Ge", "Ge", "Ge", "Ge", "Ge", "Ge", "Ge", "Ge", "Ge", "Ge", "Ge", "Ge", "Ge", "Ge", "Ge", "Ge", "Ge", "Ge", "Ge", "Ge", "Ge", "Ge", "Ge", "Ge", "Ge", "Ge", "Ge", "Ge", "Ge", "Ge", "Ge", "Ge", "Ge", "Ge", "Ge", "Ge", "Ge", "Ge", "Ge", "Ge", "Ge", "Ge", "Ge", "Ge", "Ge", "Ge", "Ge", "Ge", "Ge", "Ge", "Ge", "Ge", "Ge", "Ge", "Ge", "Ge", "Ge", "Ge", "Ge", "Ge", "Ge", "Ge", "Ge", "Ge", "Ge", "Ge", "Ge", "Ge", "Ti", "Ti", "Ti", "Ti", "Ni", "Ni", "Ni", "Ni", "Ga", "Ga", "Ga", "Ga", "Ni", "Ni", "Ni", "Ni", "Ni", "Ni", "Ni", "Ni", "Ni", "Ni", "Ni", "Ni", "Ga", "Ga", "Ga", "Ga", "Ti", "Ti", "Ti", "Ti", "Ni", "Ni", "Ni", "Ni", "Ti", "Ti", "Ti", "Ti", "Ga", "Ga", "Ga", "Ga", "Ni", "Ni", "Ni", "Ni", "Ni", "Ni", "Ni", "Ni", "Ti", "Ti", "Ti", "Ti", "Ga", "Ga", "Ga", "Ga", "Ni", "Ni", "Ni", "Ni", "Ni", "Ni", "Ni", "Ni", "Ti", "Ti", "Ti", "Ti", "Ga", "Ga", "Ga", "Ga", "Ni", "Ni", "Ni", "Ni"], "cartesian_positions_angstrom": [[4.021, 12.046, -15.438], [8.034, 12.046, -15.438], [4.021, 6.025, -15.303], [8.035, 6.025, -15.303], [4.021, 8.998, -15.297], [4.022, 3.046, -15.297], [8.035, 8.998, -15.296], [8.035, 3.045, -15.297], [6.028, 10.424, -15.319], [2.016, 1.621, -15.319], [2.014, 10.424, -15.319], [6.029, 1.621, -15.318], [6.028, 4.411, -15.23], [6.029, 7.634, -15.226], [2.015, 4.41, -15.229], [2.016, 7.634, -15.223], [4.026, 10.662, -13.464], [8.039, 10.663, -13.463], [4.024, 1.387, -13.46], [8.038, 1.386, -13.46], [6.03, 6.021, -13.411], [2.018, 6.02, -13.41], [6.03, 12.043, -13.391], [2.018, 12.043, -13.391], [6.03, 2.91, -13.186], [2.016, 2.91, -13.185], [6.03, 9.137, -13.186], [2.016, 9.138, -13.185], [8.038, 7.461, -13.138], [4.025, 7.462, -13.138], [8.038, 4.582, -13.136], [4.025, 4.58, -13.136], [4.021, 9.376, -11.468], [8.034, 9.375, -11.468], [8.037, 2.679, -11.466], [4.024, 2.678, -11.466], [4.025, 6.024, -11.268], [8.038, 6.024, -11.267], [2.013, 9.831, -10.044], [6.026, 9.831, -10.044], [2.017, 2.216, -10.042], [6.03, 2.216, -10.042], [2.018, 6.024, -9.821], [6.031, 6.024, -9.821], [6.027, 12.045, -8.801], [2.013, 12.044, -8.801], [2.012, 8.004, -8.418], [2.012, 4.046, -8.417], [6.025, 8.004, -8.418], [6.025, 4.046, -8.417], [4.019, 0.004, -7.278], [8.032, 0.004, -7.278], [8.031, 8.039, -7.031], [8.031, 4.008, -7.031], [4.018, 4.007, -7.031], [4.017, 8.039, -7.031], [4.014, 1.958, -5.703], [4.014, 6.023, -5.645], [4.014, 10.088, -5.704], [0.001, 1.958, -5.703], [0.001, 6.023, -5.645], [0.001, 10.088, -5.704], [6.02, 10.033, -4.257], [6.02, 2.007, -4.257], [6.02, 6.02, -4.257], [2.007, 10.033, -4.257], [2.007, 2.007, -4.257], [2.007, 6.02, -4.257], [6.02, 12.04, -2.838], [6.02, 4.013, -2.838], [6.02, 8.027, -2.838], [2.007, 12.04, -2.838], [2.007, 4.013, -2.838], [2.007, 8.027, -2.838], [0.0, 8.027, -1.419], [0.0, 0.0, -1.419], [0.0, 4.013, -1.419], [4.013, 8.027, -1.419], [4.013, 0.0, -1.419], [4.013, 4.013, -1.419], [0.0, 10.033, 0.0], [0.0, 2.007, 0.0], [0.0, 6.02, 0.0], [4.013, 10.033, 0.0], [4.013, 2.007, 0.0], [4.013, 6.02, 0.0], [2.007, 6.02, 1.419], [2.007, 10.033, 1.419], [2.007, 2.007, 1.419], [6.02, 6.02, 1.419], [6.02, 10.033, 1.419], [6.02, 2.007, 1.419], [2.007, 8.027, 2.838], [2.007, 12.04, 2.838], [2.007, 4.013, 2.838], [6.02, 8.027, 2.838], [6.02, 12.04, 2.838], [6.02, 4.013, 2.838], [4.013, 4.013, 4.257], [4.013, 8.027, 4.257], [4.013, 0.0, 4.257], [8.027, 4.013, 4.257], [8.027, 8.027, 4.257], [8.027, 0.0, 4.257], [4.008, 6.019, 5.632], [4.009, 10.033, 5.633], [4.013, 2.006, 5.805], [8.021, 6.019, 5.632], [8.022, 10.033, 5.633], [8.026, 2.006, 5.805], [6.013, 6.04, 7.012], [2.001, 10.006, 7.014], [2.0, 6.041, 7.012], [6.014, 10.006, 7.014], [6.019, 2.003, 7.339], [2.005, 2.003, 7.339], [2.003, 8.021, 8.409], [6.016, 8.021, 8.409], [2.001, 4.2, 8.617], [2.002, 11.847, 8.618], [6.014, 4.199, 8.617], [6.016, 11.846, 8.618], [-0.005, 8.016, 9.85], [4.008, 8.016, 9.852], [4.007, 11.376, 10.042], [8.02, 11.375, 10.042], [8.02, 4.67, 10.04], [4.006, 4.669, 10.04], [6.013, 4.904, 11.759], [1.999, 11.135, 11.76], [6.014, 11.134, 11.761], [1.998, 4.905, 11.76], [4.004, 9.466, 11.712], [8.018, 9.462, 11.712], [4.008, 6.573, 11.715], [8.019, 6.576, 11.715], [6.012, 2.0, 11.973], [2.0, 2.0, 11.973], [6.012, 8.027, 11.988], [2.001, 8.023, 11.988], [8.019, 3.38, 12.036], [8.02, 0.621, 12.041], [4.005, 3.382, 12.037], [4.007, 0.619, 12.042], [6.015, 6.406, 13.795], [2.001, 6.407, 13.802], [2.003, 9.632, 13.81], [6.017, 9.632, 13.814], [6.014, 3.619, 13.894], [6.014, 0.382, 13.896], [2.001, 3.619, 13.894], [2.002, 0.382, 13.896], [-0.004, 10.997, 13.878], [8.021, 5.041, 13.877], [4.009, 10.996, 13.879], [4.008, 5.042, 13.878], [8.022, 8.021, 13.878], [4.009, 8.021, 13.879], [4.007, 2.002, 14.019], [8.021, 2.002, 14.019], [-0.002, 9.504, 15.926], [-0.001, 3.541, 15.984], [4.013, 9.503, 15.926], [4.013, 3.541, 15.984], [6.018, 5.032, 15.96], [6.018, 11.013, 15.963], [2.005, 5.031, 15.961], [2.005, 11.012, 15.962], [2.006, 2.002, 15.941], [2.006, 8.019, 15.878], [6.019, 2.002, 15.941], [6.019, 8.017, 15.877], [4.012, 6.539, 15.928], [4.013, 0.465, 15.985], [0.0, 6.538, 15.927], [0.001, 0.465, 15.985], [6.022, 6.534, 17.98], [6.022, 0.515, 17.987], [2.009, 6.534, 17.981], [2.008, 0.515, 17.987], [4.014, 2.003, 18.001], [4.014, 8.022, 17.97], [8.027, 2.003, 18.001], [8.028, 8.022, 17.969], [0.002, 11.031, 17.985], [0.002, 5.012, 17.986], [4.015, 11.031, 17.985], [4.015, 5.012, 17.986], [2.009, 3.492, 17.99], [2.009, 9.509, 17.982], [6.022, 3.492, 17.989], [6.022, 9.509, 17.982], [4.018, 3.487, 20.041], [4.018, 9.56, 19.984], [0.004, 3.487, 20.041], [0.005, 9.56, 19.984], [2.011, 11.052, 20.007], [2.011, 4.994, 20.009], [6.024, 11.051, 20.007], [6.024, 4.994, 20.008], [6.025, 8.02, 20.03], [6.025, 2.002, 20.091], [2.012, 8.02, 20.03], [2.012, 2.002, 20.092], [0.005, 0.519, 20.045], [0.006, 6.485, 19.988], [4.018, 0.519, 20.045], [4.018, 6.485, 19.989]]}, "structure_relaxed_in_r2scan": {"lattice_angstrom": [[8.027, 0.0, 0.0], [0.0, 12.04, 0.0], [-0.004, -4.019, 37.406]], "species": ["Ti", "Ti", "Ti", "Ti", "Ga", "Ga", "Ga", "Ga", "Ni", "Ni", "Ni", "Ni", "Ni", "Ni", "Ni", "Ni", "Ni", "Ni", "Ni", "Ni", "Ga", "Ga", "Ga", "Ga", "Ti", "Ti", "Ti", "Ti", "Ni", "Ni", "Ni", "Ni", "Ge", "Ge", "Ge", "Ge", "Ge", "Ge", "Ge", "Ge", "Ge", "Ge", "Ge", "Ge", "Ge", "Ge", "Ge", "Ge", "Ge", "Ge", "Ge", "Ge", "Ge", "Ge", "Ge", "Ge", "Ge", "Ge", "Ge", "Ge", "Ge", "Ge", "Ge", "Ge", "Ge", "Ge", "Ge", "Ge", "Ge", "Ge", "Ge", "Ge", "Ge", "Ge", "Ge", "Ge", "Ge", "Ge", "Ge", "Ge", "Ge", "Ge", "Ge", "Ge", "Ge", "Ge", "Ge", "Ge", "Ge", "Ge", "Ge", "Ge", "Ge", "Ge", "Ge", "Ge", "Ge", "Ge", "Ge", "Ge", "Ge", "Ge", "Ge", "Ge", "Ge", "Ge", "Ge", "Ge", "Ge", "Ge", "Ge", "Ge", "Ge", "Ge", "Ge", "Ge", "Ge", "Ge", "Ge", "Ge", "Ge", "Ge", "Ge", "Ge", "Ge", "Ge", "Ge", "Ge", "Ti", "Ti", "Ti", "Ti", "Ni", "Ni", "Ni", "Ni", "Ga", "Ga", "Ga", "Ga", "Ni", "Ni", "Ni", "Ni", "Ni", "Ni", "Ni", "Ni", "Ni", "Ni", "Ni", "Ni", "Ga", "Ga", "Ga", "Ga", "Ti", "Ti", "Ti", "Ti", "Ni", "Ni", "Ni", "Ni", "Ti", "Ti", "Ti", "Ti", "Ga", "Ga", "Ga", "Ga", "Ni", "Ni", "Ni", "Ni", "Ni", "Ni", "Ni", "Ni", "Ti", "Ti", "Ti", "Ti", "Ga", "Ga", "Ga", "Ga", "Ni", "Ni", "Ni", "Ni", "Ni", "Ni", "Ni", "Ni", "Ti", "Ti", "Ti", "Ti", "Ga", "Ga", "Ga", "Ga", "Ni", "Ni", "Ni", "Ni"], "cartesian_positions_angstrom": [[4.022, 12.042, -15.428], [8.035, 12.042, -15.428], [4.021, 6.022, -15.275], [8.035, 6.022, -15.275], [4.022, 8.991, -15.295], [4.022, 3.053, -15.295], [8.035, 8.991, -15.295], [8.036, 3.053, -15.295], [6.029, 10.426, -15.312], [2.016, 1.618, -15.312], [2.016, 10.426, -15.311], [6.029, 1.618, -15.312], [6.029, 4.438, -15.192], [6.029, 7.608, -15.19], [2.016, 4.438, -15.192], [2.015, 7.608, -15.19], [4.023, 10.658, -13.469], [8.036, 10.658, -13.469], [4.023, 1.388, -13.469], [8.036, 1.388, -13.469], [6.029, 6.022, -13.356], [2.015, 6.022, -13.356], [6.03, 12.042, -13.374], [2.016, 12.042, -13.374], [6.029, 2.912, -13.19], [2.016, 2.912, -13.19], [6.029, 9.132, -13.19], [2.016, 9.132, -13.19], [8.036, 7.458, -13.125], [4.022, 7.458, -13.125], [8.036, 4.586, -13.125], [4.022, 4.586, -13.125], [4.021, 9.342, -11.462], [8.035, 9.342, -11.461], [8.035, 2.704, -11.461], [4.022, 2.704, -11.461], [4.021, 6.021, -11.271], [8.034, 6.021, -11.271], [2.014, 9.841, -10.05], [6.027, 9.841, -10.05], [2.015, 2.204, -10.05], [6.028, 2.204, -10.05], [2.014, 6.022, -9.829], [6.027, 6.022, -9.829], [6.025, 12.042, -8.786], [2.012, 12.042, -8.787], [2.011, 8.008, -8.428], [2.011, 4.036, -8.428], [6.024, 8.008, -8.428], [6.024, 4.036, -8.428], [4.018, 0.002, -7.27], [8.031, 0.002, -7.27], [8.031, 8.037, -7.038], [8.031, 4.006, -7.037], [4.017, 4.006, -7.037], [4.017, 8.037, -7.038], [4.014, 1.961, -5.704], [4.014, 6.022, -5.65], [4.014, 10.081, -5.705], [0.001, 1.961, -5.705], [0.001, 6.022, -5.65], [0.001, 10.081, -5.705], [6.02, 10.033, -4.257], [6.02, 2.007, -4.257], [6.02, 6.02, -4.257], [2.007, 10.033, -4.257], [2.007, 2.007, -4.257], [2.007, 6.02, -4.257], [6.02, 12.04, -2.838], [6.02, 4.013, -2.838], [6.02, 8.027, -2.838], [2.007, 12.04, -2.838], [2.007, 4.013, -2.838], [2.007, 8.027, -2.838], [0.0, 8.027, -1.419], [0.0, 0.0, -1.419], [0.0, 4.013, -1.419], [4.013, 8.027, -1.419], [4.013, 0.0, -1.419], [4.013, 4.013, -1.419], [0.0, 10.033, 0.0], [0.0, 2.007, 0.0], [0.0, 6.02, 0.0], [4.013, 10.033, 0.0], [4.013, 2.007, 0.0], [4.013, 6.02, 0.0], [2.007, 6.02, 1.419], [2.007, 10.033, 1.419], [2.007, 2.007, 1.419], [6.02, 6.02, 1.419], [6.02, 10.033, 1.419], [6.02, 2.007, 1.419], [2.007, 8.027, 2.838], [2.007, 12.04, 2.838], [2.007, 4.013, 2.838], [6.02, 8.027, 2.838], [6.02, 12.04, 2.838], [6.02, 4.013, 2.838], [4.013, 4.013, 4.257], [4.013, 8.027, 4.257], [4.013, 0.0, 4.257], [8.027, 4.013, 4.257], [8.027, 8.027, 4.257], [8.027, 0.0, 4.257], [4.011, 6.017, 5.634], [4.011, 10.036, 5.634], [4.012, 2.006, 5.799], [8.024, 6.017, 5.634], [8.024, 10.036, 5.634], [8.025, 2.006, 5.799], [6.017, 6.033, 7.019], [2.004, 10.017, 7.019], [2.004, 6.034, 7.019], [6.017, 10.016, 7.019], [6.018, 2.005, 7.324], [2.005, 2.005, 7.324], [2.002, 8.025, 8.411], [6.016, 8.025, 8.411], [2.003, 4.189, 8.621], [2.003, 11.861, 8.623], [6.016, 4.189, 8.621], [6.017, 11.86, 8.622], [-0.005, 8.023, 9.852], [4.008, 8.023, 9.852], [4.01, 11.353, 10.033], [8.023, 11.353, 10.033], [8.023, 4.693, 10.032], [4.009, 4.693, 10.032], [6.016, 4.91, 11.762], [2.002, 11.133, 11.762], [6.016, 11.132, 11.763], [2.002, 4.911, 11.762], [4.009, 9.465, 11.7], [8.023, 9.465, 11.7], [4.009, 6.58, 11.699], [8.022, 6.58, 11.699], [6.015, 2.002, 11.951], [2.002, 2.002, 11.952], [6.016, 8.024, 11.932], [2.003, 8.023, 11.932], [8.022, 3.387, 12.044], [8.022, 0.617, 12.045], [4.008, 3.387, 12.044], [4.008, 0.617, 12.046], [6.016, 6.436, 13.761], [2.002, 6.436, 13.763], [2.003, 9.608, 13.765], [6.016, 9.608, 13.767], [6.016, 3.618, 13.886], [6.016, 0.385, 13.886], [2.003, 3.619, 13.886], [2.003, 0.385, 13.887], [-0.003, 10.991, 13.869], [8.023, 5.053, 13.869], [4.01, 10.991, 13.87], [4.01, 5.053, 13.869], [8.024, 8.021, 13.848], [4.011, 8.021, 13.848], [4.01, 2.003, 14.003], [8.024, 2.003, 14.002], [0.0, 9.477, 15.92], [-0.0, 3.522, 15.995], [4.014, 9.476, 15.92], [4.013, 3.521, 15.995], [6.02, 5.043, 15.936], [6.02, 11.002, 15.938], [2.007, 5.042, 15.937], [2.007, 11.002, 15.938], [2.006, 2.003, 15.947], [2.006, 8.022, 15.886], [6.019, 2.003, 15.947], [6.02, 8.022, 15.886], [4.014, 6.568, 15.922], [4.014, 0.485, 15.996], [0.001, 6.567, 15.922], [0.0, 0.484, 15.996], [6.02, 6.504, 17.998], [6.021, 0.483, 17.979], [2.007, 6.504, 17.999], [2.008, 0.483, 17.979], [4.015, 2.003, 18.01], [4.014, 8.023, 17.968], [8.028, 2.003, 18.01], [8.028, 8.023, 17.968], [0.001, 11.032, 17.989], [0.001, 5.013, 17.989], [4.014, 11.032, 17.989], [4.014, 5.013, 17.989], [2.008, 3.522, 17.98], [2.007, 9.541, 18.0], [6.022, 3.522, 17.979], [6.02, 9.541, 18.0], [4.014, 3.459, 20.056], [4.015, 9.541, 19.983], [0.002, 3.459, 20.056], [0.001, 9.541, 19.983], [2.009, 11.062, 20.042], [2.009, 4.984, 20.042], [6.022, 11.062, 20.042], [6.022, 4.984, 20.042], [6.022, 8.022, 20.033], [6.022, 2.003, 20.091], [2.009, 8.023, 20.033], [2.009, 2.003, 20.091], [0.002, 0.547, 20.056], [0.002, 6.505, 19.984], [4.015, 0.547, 20.056], [4.015, 6.505, 19.984]]}}, {"contact_face": "(100)", "contact_strains_percent": [-2.7, -2.7], "area_angstrom2": 80.5, "formula": "Ga20Ge90Ni43Ti21", "electron_barrier_eV": 0.55, "hole_barrier_eV": 0.11, "interface_energy_J_per_m2": 0.96, "k_mesh": [4, 4, 1], "largest_force_eV_per_angstrom": 0.087, "relaxation_settled": true, "thickest_mixed_layer_angstrom": 0.9, "contact_atoms": 84, "contact_atoms_over_3.6_angstrom_from_the_semiconductors": 50, "structure_from_the_learned_potential": {"lattice_angstrom": [[4.013, 8.027, 0.0], [-8.027, 4.013, 0.0], [-0.13, 2.475, 38.016]], "species": ["Ni", "Ni", "Ni", "Ni", "Ni", "Ni", "Ni", "Ni", "Ni", "Ni", "Ga", "Ti", "Ga", "Ga", "Ga", "Ga", "Ti", "Ti", "Ti", "Ti", "Ni", "Ni", "Ni", "Ni", "Ni", "Ni", "Ge", "Ge", "Ge", "Ge", "Ti", "Ge", "Ge", "Ge", "Ge", "Ge", "Ge", "Ge", "Ge", "Ge", "Ge", "Ge", "Ge", "Ge", "Ge", "Ge", "Ge", "Ge", "Ge", "Ge", "Ge", "Ge", "Ge", "Ge", "Ge", "Ge", "Ge", "Ge", "Ge", "Ge", "Ge", "Ge", "Ge", "Ge", "Ge", "Ge", "Ge", "Ge", "Ge", "Ge", "Ge", "Ge", "Ge", "Ge", "Ge", "Ge", "Ge", "Ge", "Ge", "Ge", "Ge", "Ge", "Ge", "Ge", "Ge", "Ge", "Ge", "Ge", "Ge", "Ge", "Ge", "Ge", "Ge", "Ge", "Ge", "Ge", "Ge", "Ge", "Ge", "Ge", "Ge", "Ge", "Ge", "Ge", "Ge", "Ge", "Ge", "Ge", "Ge", "Ge", "Ge", "Ge", "Ni", "Ge", "Ni", "Ge", "Ge", "Ge", "Ge", "Ni", "Ni", "Ni", "Ni", "Ni", "Ti", "Ti", "Ti", "Ti", "Ga", "Ga", "Ti", "Ga", "Ga", "Ga", "Ni", "Ni", "Ni", "Ni", "Ni", "Ni", "Ni", "Ni", "Ni", "Ni", "Ga", "Ga", "Ga", "Ga", "Ga", "Ti", "Ti", "Ti", "Ti", "Ti", "Ni", "Ni", "Ni", "Ni", "Ni", "Ni", "Ni", "Ni", "Ni", "Ni", "Ga", "Ga", "Ga", "Ga", "Ga", "Ti", "Ti", "Ti", "Ti", "Ti"], "cartesian_positions_angstrom": [[-7.231, 3.718, -15.421], [-0.773, 8.285, -15.423], [-4.317, 3.323, -15.372], [-3.682, 8.684, -15.376], [2.023, 8.005, -15.261], [-3.998, 6.003, -15.188], [-1.711, 2.798, -15.095], [1.739, 5.19, -15.106], [-1.273, 5.716, -15.066], [-6.723, 6.29, -15.068], [-1.993, 10.017, -14.287], [0.014, 3.996, -13.804], [-0.474, 1.141, -13.756], [0.505, 6.849, -13.755], [-5.186, 7.496, -13.643], [-2.813, 4.513, -13.636], [-4.581, 10.394, -13.673], [0.588, 9.636, -13.669], [-5.611, 4.546, -13.556], [-2.385, 7.46, -13.556], [1.679, 5.256, -12.304], [-1.655, 2.734, -12.31], [-6.847, 6.272, -12.203], [-1.144, 5.729, -12.194], [-1.992, 10.016, -12.005], [-4.003, 6.006, -11.776], [-7.46, 3.922, -11.65], [-0.537, 8.081, -11.648], [-3.962, 8.576, -11.524], [-4.036, 3.428, -11.507], [2.024, 8.017, -11.462], [0.018, 3.989, -11.042], [-5.714, 5.948, -10.149], [-2.288, 6.08, -10.152], [2.222, 5.67, -10.071], [-2.152, 2.361, -10.062], [-1.996, 10.042, -9.755], [2.013, 8.035, -8.784], [-5.999, 7.849, -8.502], [-5.994, 4.092, -8.504], [-2.021, 7.955, -8.515], [-2.016, 4.199, -8.489], [3.966, 8.072, -7.191], [0.054, 7.989, -7.195], [0.009, 4.018, -7.102], [-4.008, 8.011, -7.061], [-4.009, 4.032, -7.054], [0.008, 9.998, -5.706], [-4.013, 6.024, -5.637], [-4.019, 10.072, -5.709], [-0.017, 2.007, -5.687], [0.021, 6.027, -5.688], [2.007, 6.02, -4.257], [-2.007, 2.007, -4.257], [-2.007, 6.02, -4.257], [-2.007, 10.033, -4.257], [-6.02, 6.02, -4.257], [2.007, 8.027, -2.838], [-2.007, 4.013, -2.838], [-2.007, 8.027, -2.838], [-6.02, 4.013, -2.838], [-6.02, 8.027, -2.838], [-4.013, 8.027, -1.419], [0.0, 0.0, -1.419], [0.0, 4.013, -1.419], [0.0, 8.027, -1.419], [-4.013, 4.013, -1.419], [-4.013, 10.033, 0.0], [0.0, 2.007, 0.0], [0.0, 6.02, 0.0], [0.0, 10.033, 0.0], [-4.013, 6.02, 0.0], [-2.007, 6.02, 1.419], [-2.007, 10.033, 1.419], [-6.02, 6.02, 1.419], [2.007, 6.02, 1.419], [-2.007, 2.007, 1.419], [-2.007, 8.027, 2.838], [-6.02, 4.013, 2.838], [-6.02, 8.027, 2.838], [2.007, 8.027, 2.838], [-2.007, 4.013, 2.838], [0.0, 4.013, 4.257], [0.0, 8.027, 4.257], [-4.013, 4.013, 4.257], [-4.013, 8.027, 4.257], [0.0, 0.0, 4.257], [0.009, 6.024, 5.698], [-0.028, 10.031, 5.683], [-4.011, 6.019, 5.687], [-4.043, 10.027, 5.686], [0.027, 2.01, 5.663], [-1.994, 2.026, 7.035], [-2.007, 6.062, 7.117], [-6.013, 5.993, 7.125], [-2.052, 10.008, 7.123], [2.005, 6.007, 7.158], [-2.001, 4.015, 8.459], [2.027, 8.095, 8.498], [-6.06, 3.972, 8.563], [-5.98, 7.974, 8.595], [-2.04, 8.039, 8.621], [-3.99, 3.907, 9.872], [-0.029, 3.949, 9.897], [0.029, 8.154, 9.94], [3.981, 7.981, 10.066], [-4.016, 8.01, 10.137], [0.557, 6.084, 11.139], [-4.157, 5.839, 11.361], [-3.835, 2.077, 11.554], [-0.436, 1.903, 11.57], [-4.953, 10.224, 11.603], [-0.296, 4.111, 12.276], [-6.129, 4.486, 12.421], [-4.011, 8.296, 12.503], [-2.238, 5.184, 12.907], [-1.732, 8.516, 12.937], [1.755, 7.854, 13.138], [1.821, 4.106, 13.157], [-2.127, 2.298, 13.196], [-0.333, 6.618, 13.292], [-4.978, 2.726, 13.543], [0.671, 2.071, 13.678], [-4.53, 5.848, 13.71], [2.613, 6.032, 14.924], [0.197, 9.065, 14.943], [-0.488, 3.879, 14.955], [-2.724, 6.928, 15.029], [-3.301, 3.95, 14.978], [-0.967, 0.887, 15.114], [-6.194, 4.408, 15.135], [-2.587, 9.689, 15.17], [-5.672, 7.229, 15.396], [-0.085, 6.451, 15.572], [-4.412, 5.541, 16.484], [-4.826, 2.807, 16.503], [0.557, 2.108, 16.526], [-2.14, 2.461, 16.56], [-3.847, 11.268, 16.558], [-4.109, 8.523, 16.71], [-1.814, 5.154, 16.705], [1.548, 7.732, 16.772], [1.125, 4.8, 16.812], [-1.318, 8.192, 16.785], [0.333, 9.33, 18.194], [-6.135, 4.465, 18.143], [-0.566, 3.618, 18.172], [-2.946, 6.855, 18.112], [2.71, 6.063, 18.189], [-0.133, 6.465, 18.238], [-2.502, 9.776, 18.174], [-0.873, 0.88, 18.183], [-3.39, 4.034, 18.184], [-5.734, 7.171, 18.192], [-1.327, 8.105, 19.598], [-3.796, 11.276, 19.768], [-2.123, 2.461, 19.785], [-4.434, 5.69, 19.792], [1.082, 4.817, 19.601], [-1.773, 5.266, 19.634], [-4.104, 8.456, 19.616], [1.524, 7.671, 19.638], [-4.887, 2.812, 19.819], [0.623, 2.121, 19.805], [-3.303, 4.066, 21.278], [-5.697, 7.328, 21.194], [-0.113, 6.467, 21.291], [-2.561, 9.626, 21.194], [-0.943, 0.842, 21.263], [0.29, 9.173, 21.26], [-6.137, 4.473, 21.127], [-0.532, 3.769, 21.26], [-2.836, 6.91, 21.249], [2.612, 6.028, 21.241]]}, "structure_relaxed_in_r2scan": {"lattice_angstrom": [[4.013, 8.027, 0.0], [-8.027, 4.013, 0.0], [-0.123, 2.472, 38.025]], "species": ["Ni", "Ni", "Ni", "Ni", "Ni", "Ni", "Ni", "Ni", "Ni", "Ni", "Ga", "Ti", "Ga", "Ga", "Ga", "Ga", "Ti", "Ti", "Ti", "Ti", "Ni", "Ni", "Ni", "Ni", "Ni", "Ni", "Ge", "Ge", "Ge", "Ge", "Ti", "Ge", "Ge", "Ge", "Ge", "Ge", "Ge", "Ge", "Ge", "Ge", "Ge", "Ge", "Ge", "Ge", "Ge", "Ge", "Ge", "Ge", "Ge", "Ge", "Ge", "Ge", "Ge", "Ge", "Ge", "Ge", "Ge", "Ge", "Ge", "Ge", "Ge", "Ge", "Ge", "Ge", "Ge", "Ge", "Ge", "Ge", "Ge", "Ge", "Ge", "Ge", "Ge", "Ge", "Ge", "Ge", "Ge", "Ge", "Ge", "Ge", "Ge", "Ge", "Ge", "Ge", "Ge", "Ge", "Ge", "Ge", "Ge", "Ge", "Ge", "Ge", "Ge", "Ge", "Ge", "Ge", "Ge", "Ge", "Ge", "Ge", "Ge", "Ge", "Ge", "Ge", "Ge", "Ge", "Ge", "Ge", "Ge", "Ge", "Ge", "Ge", "Ni", "Ge", "Ni", "Ge", "Ge", "Ge", "Ge", "Ni", "Ni", "Ni", "Ni", "Ni", "Ti", "Ti", "Ti", "Ti", "Ga", "Ga", "Ti", "Ga", "Ga", "Ga", "Ni", "Ni", "Ni", "Ni", "Ni", "Ni", "Ni", "Ni", "Ni", "Ni", "Ga", "Ga", "Ga", "Ga", "Ga", "Ti", "Ti", "Ti", "Ti", "Ti", "Ni", "Ni", "Ni", "Ni", "Ni", "Ni", "Ni", "Ni", "Ni", "Ni", "Ga", "Ga", "Ga", "Ga", "Ga", "Ti", "Ti", "Ti", "Ti", "Ti"], "cartesian_positions_angstrom": [[-7.214, 3.727, -15.418], [-0.799, 8.27, -15.418], [-4.323, 3.323, -15.363], [-3.677, 8.676, -15.375], [2.02, 8.005, -15.255], [-3.997, 5.995, -15.181], [-1.712, 2.809, -15.122], [1.737, 5.172, -15.14], [-1.289, 5.702, -15.094], [-6.711, 6.29, -15.101], [-1.998, 10.012, -14.265], [0.013, 3.99, -13.768], [-0.463, 1.145, -13.765], [0.491, 6.836, -13.765], [-5.191, 7.487, -13.652], [-2.809, 4.51, -13.637], [-4.57, 10.39, -13.678], [0.572, 9.633, -13.67], [-5.592, 4.538, -13.523], [-2.405, 7.456, -13.523], [1.677, 5.246, -12.317], [-1.655, 2.726, -12.316], [-6.843, 6.253, -12.198], [-1.15, 5.742, -12.189], [-1.989, 10.011, -11.97], [-4.007, 6.0, -11.761], [-7.468, 3.911, -11.631], [-0.532, 8.078, -11.626], [-3.954, 8.581, -11.535], [-4.043, 3.414, -11.52], [2.019, 8.014, -11.464], [0.013, 3.984, -11.029], [-5.704, 5.968, -10.128], [-2.308, 6.057, -10.131], [2.252, 5.666, -10.103], [-2.183, 2.362, -10.086], [-2.013, 10.028, -9.718], [2.002, 8.032, -8.779], [-6.008, 7.874, -8.487], [-6.003, 4.103, -8.502], [-2.029, 7.926, -8.503], [-2.024, 4.169, -8.468], [3.957, 8.072, -7.183], [0.051, 7.984, -7.182], [0.002, 4.015, -7.078], [-4.012, 8.011, -7.045], [-4.023, 4.024, -7.04], [0.004, 9.992, -5.701], [-4.014, 6.02, -5.634], [-4.019, 10.072, -5.705], [-0.019, 2.0, -5.679], [0.02, 6.028, -5.678], [2.007, 6.02, -4.257], [-2.007, 2.007, -4.257], [-2.007, 6.02, -4.257], [-2.007, 10.033, -4.257], [-6.02, 6.02, -4.257], [2.007, 8.027, -2.838], [-2.007, 4.013, -2.838], [-2.007, 8.027, -2.838], [-6.02, 4.013, -2.838], [-6.02, 8.027, -2.838], [-4.013, 8.027, -1.419], [0.0, 0.0, -1.419], [0.0, 4.013, -1.419], [0.0, 8.027, -1.419], [-4.013, 4.013, -1.419], [-4.013, 10.033, 0.0], [0.0, 2.007, 0.0], [0.0, 6.02, 0.0], [0.0, 10.033, 0.0], [-4.013, 6.02, 0.0], [-2.007, 6.02, 1.419], [-2.007, 10.033, 1.419], [-6.02, 6.02, 1.419], [2.007, 6.02, 1.419], [-2.007, 2.007, 1.419], [-2.007, 8.027, 2.838], [-6.02, 4.013, 2.838], [-6.02, 8.027, 2.838], [2.007, 8.027, 2.838], [-2.007, 4.013, 2.838], [0.0, 4.013, 4.257], [0.0, 8.027, 4.257], [-4.013, 4.013, 4.257], [-4.013, 8.027, 4.257], [0.0, 0.0, 4.257], [0.001, 6.026, 5.691], [-0.026, 10.032, 5.672], [-4.011, 6.021, 5.678], [-4.046, 10.032, 5.678], [0.024, 2.012, 5.66], [-1.998, 2.035, 7.023], [-2.013, 6.067, 7.108], [-6.006, 6.005, 7.11], [-2.049, 10.032, 7.096], [1.994, 6.023, 7.14], [-1.996, 4.023, 8.448], [2.003, 8.107, 8.476], [-6.035, 3.99, 8.544], [-5.989, 7.995, 8.562], [-2.038, 8.069, 8.581], [-3.966, 3.904, 9.884], [-0.019, 3.926, 9.865], [0.008, 8.163, 9.925], [3.97, 7.994, 10.0], [-4.022, 7.994, 10.076], [0.508, 6.072, 11.086], [-4.203, 5.855, 11.379], [-3.852, 2.047, 11.573], [-0.365, 1.893, 11.535], [-4.989, 10.216, 11.499], [-0.356, 4.093, 12.242], [-6.118, 4.515, 12.447], [-4.097, 8.256, 12.421], [-2.213, 5.186, 12.974], [-1.809, 8.511, 12.95], [1.789, 7.825, 13.104], [1.715, 4.234, 13.184], [-2.082, 2.246, 13.155], [-0.3, 6.62, 13.271], [-5.002, 2.699, 13.536], [0.678, 2.106, 13.706], [-4.461, 5.802, 13.74], [2.634, 6.035, 14.932], [0.211, 9.027, 14.888], [-0.533, 3.846, 14.947], [-2.685, 6.929, 15.045], [-3.32, 3.913, 14.995], [-0.956, 0.865, 15.112], [-6.179, 4.397, 15.101], [-2.561, 9.676, 15.202], [-5.661, 7.224, 15.366], [-0.065, 6.429, 15.551], [-4.394, 5.546, 16.52], [-4.821, 2.786, 16.54], [0.569, 2.079, 16.538], [-2.136, 2.44, 16.566], [-3.817, 11.268, 16.591], [-4.114, 8.526, 16.72], [-1.798, 5.148, 16.716], [1.553, 7.717, 16.77], [1.131, 4.79, 16.808], [-1.27, 8.189, 16.789], [0.338, 9.308, 18.22], [-6.127, 4.455, 18.127], [-0.553, 3.615, 18.172], [-2.923, 6.854, 18.111], [2.707, 6.063, 18.197], [-0.121, 6.452, 18.23], [-2.492, 9.745, 18.182], [-0.9, 0.874, 18.196], [-3.352, 4.016, 18.187], [-5.721, 7.184, 18.179], [-1.302, 8.074, 19.634], [-3.776, 11.288, 19.747], [-2.117, 2.455, 19.788], [-4.451, 5.658, 19.757], [1.072, 4.823, 19.632], [-1.753, 5.276, 19.668], [-4.099, 8.441, 19.608], [1.513, 7.638, 19.688], [-4.888, 2.825, 19.805], [0.643, 2.103, 19.78], [-3.31, 4.06, 21.293], [-5.691, 7.307, 21.186], [-0.111, 6.459, 21.329], [-2.554, 9.626, 21.184], [-0.925, 0.84, 21.277], [0.302, 9.189, 21.269], [-6.129, 4.468, 21.138], [-0.532, 3.741, 21.265], [-2.861, 6.911, 21.247], [2.65, 6.0, 21.242]]}}], "notes_on_the_results": {"notes": ["at electron barriers under 0.28 eV the Fermi level is inside r²SCAN's own conduction band, whose electrons may hold the barrier up", "the search could add or remove atoms at the chemical potentials given, as if from a reservoir, and the interface energy includes what that gained; had the two crystals been their only source, with pure elements left over, the same cells would give 0.99 J/m², or less if those elements reacted in turn"]}, "run_times": ["structure search with the learned potential PET-MAD, 3 runs (140 to 208 atoms): 885 to 1,248 s each on 16 vCPUs (AMD EPYC).", "r²SCAN relaxation in our DFT code, 2 runs (140 to 174 atoms): 183 to 515 s each on 16 vCPUs (AMD EPYC, Intel Xeon).", "r²SCAN single point in our DFT code (140 atoms): 1,101 s on 16 vCPUs (AMD EPYC).", "r²SCAN relaxation in our DFT code (208 atoms): 200 s on 60 vCPUs (AMD EPYC).", "r²SCAN single point in our DFT code, 2 runs (174 to 208 atoms): 214 to 353 s each on 60 vCPUs (AMD EPYC, Intel Xeon)."]}